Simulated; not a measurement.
{"formula": "Cr3C2", "space_group": "Pnma", "property": "the elastic constants, and the bulk, shear and Young's moduli", "method": {"name": "small strains, starting from the crystal as relaxed in revPBE+D3", "program": "our DFT code", "run_in": "revPBE+D3", "as_run": ["Our DFT code strained the relaxed crystal, in revPBE+D3."], "in_general": "The cell is strained slightly along each independent direction, its atoms are relaxed, and the elastic constants are read from the stresses, in the ground state's own method and magnetic order. The moduli are Hill's means for a dense polycrystal at 0 K. They say how a perfect crystal gives at first, and nothing of when it yields or breaks. Our DFT code, VASP or ABINIT gives the forces and stresses, and our own scripts fit the constants to them. Outside our DFT code they also relax the atoms, and they correct VASP's stress for its cutoff."}, "notes": ["Our DFT code strained the relaxed crystal, in revPBE+D3."], "structure": {"cell": {"a": 5.412, "b": 2.762, "c": 11.333}, "sites": [["Cr", "4c", 0.0132, 0.25, 0.0979], ["Cr", "4c", 0.1851, 0.25, 0.7266], ["Cr", "4c", 0.3676, 0.25, 0.932], ["C", "4c", 0.098, 0.25, 0.2977], ["C", "4c", 0.2396, 0.25, 0.549]], "relaxed_in": "revPBE+D3", "starting_structure": "a measured one from the Crystallography Open Database"}, "values": {"bulk_modulus_in_GPa": 346, "shear_modulus_in_GPa": 191, "Young's_modulus_in_GPa": 484}, "notes_on_the_results": {"notes": ["Elastic constants in GPa (atoms relaxed under strains of about 2%, x along a and y in the plane of a and b): C₁₁ = 537, C₁₂ = 236, C₁₃ = 241, C₂₂ = 602, C₂₃ = 237, C₃₃ = 548, C₄₄ = 257, C₅₅ = 138, C₆₆ = 272.", "A polycrystal, by Hill's mean: bulk modulus 346 GPa, shear modulus 191 GPa, Young's modulus 484 GPa, Poisson's ratio 0.27."]}, "run_times": {"this_calculation": ["Our DFT code, revPBE+D3 relaxation in a fixed cell for the elastic constants, 6 runs (20 atoms, 1,872 k-points): from 1.9 min (5 steps) to 4.9 min (6 steps) on 16 vCPUs, summing to 18 min."]}}